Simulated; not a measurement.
{"formula": "VOF", "space_group": "Ama2", "property": "magnetic ground state among collinear orders", "method": {"name": "r²SCAN+U (U = 1 eV on V)", "program": "dft", "known_error": "On oxides and halides with a U in our tests, it told rightly whether a magnet has a net moment or is an antiferromagnet in 158 of 184, missed measured ordered moments by 0.3 μB on average, and gave an order to 10 of 11 that really have none. Its competing phases and elements may have used any of our builds. Put on one zero, their energies agreed within 0.13 meV per atom in nine of ten, but about one magnetic run in fifty ended in another state."}, "notes": ["The moments are spins alone, and a site's is that within a sphere whose radius is about 0.4 of its atom's shortest bond.", "A label such as V1 counts that element's sites, in the structure's order.", "In our tests on oxides, the gap in r²SCAN with a U missed measured ones by 0.5 eV on average, and was about as often too wide as too narrow."], "caution": "Some of these results are doubtful; see the notes after them.", "values": {"magnetic_order": "ferromagnetic", "kind_of_order_is_decided_in_this_method": true, "net_moment_μB_per_formula_unit": 2.0, "magnetisation_T": 0.71, "site_moments_μB": {"V1": 1.53, "V2": 1.49, "V3": 1.54, "O1": -0.05, "O2": -0.05, "O3": -0.05}, "list_of_orders": [{"order": "parallel spins", "energy_meV_per_magnetic_atom": 0}, {"order": "spins opposed in half of the V3–V3 pairs at 3.09 Å, half of the V1–V2 pairs at 3.10 Å, none of the V2–V3 pairs at 3.41 Å, half of the V1–V3 pairs at 3.44 Å, half at 3.79 Å, none of the V2–V3 pairs at 3.80 Å and half of the V1–V3 pairs at 3.81 Å", "energy_meV_per_magnetic_atom": 17.4}, {"order": "spins opposed in half of the V3–V3 pairs at 3.09 Å, half of the V1–V2 pairs at 3.10 Å, half of the V2–V3 pairs at 3.41 Å, none of the V1–V3 pairs at 3.44 Å, none at 3.79 Å, half of the V2–V3 pairs at 3.80 Å and none of the V1–V3 pairs at 3.81 Å", "energy_meV_per_magnetic_atom": 19.3}, {"order": "spins opposed in all of the V3–V3 pairs at 3.09 Å, all of the V1–V2 pairs at 3.10 Å, half of the V2–V3 pairs at 3.41 Å, half of the V1–V3 pairs at 3.44 Å, half at 3.79 Å, half of the V2–V3 pairs at 3.80 Å and half of the V1–V3 pairs at 3.81 Å", "energy_meV_per_magnetic_atom": 37}]}, "structure": {"cell": {"a": 12.301, "b": 6.564, "c": 6.537}, "sites": [["V", "4a", 0, 0, 0], ["V", "4b", 0.25, 0.0073, 0.0604], ["V", "8c", 0.1244, 0.4687, 0.0302], ["O", "4a", 0, 0, 0.7125], ["O", "4b", 0.25, 0.4923, 0.8461], ["O", "8c", 0.1243, 0.1829, 0.0295], ["F", "4a", 0, 0, 0.3208], ["F", "4b", 0.25, 0.4757, 0.2415], ["F", "8c", 0.1255, 0.2905, 0.5286]], "relaxed_in": "r²SCAN+U (U = 1 eV on V)", "starting_structure": "a calculated one from the Alexandria database"}, "ground_state": {"method": "r²SCAN+U", "program": "dft", "energy_above_hull_meV_per_atom": 8}, "notes_on_the_results": {"notes": ["By their coarse meshes of k-points, the list's energies can be several meV off.", "The crystal lies 8 meV per atom above another structure of this formula, one from our own calculations in space group Pmn2_1.", "This is the lowest state found from 13 collinear starts. The list's distances and energies, per V, are from rougher runs with fewer k-points, on the structure relaxed from parallel spins. With the two compared states relaxed and with the full k-points, the best other state of short period (spins opposed in none of the V3–V3 pairs at 3.09 Å, none of V1–V2 at 3.10 Å, none of V2–V3 at 3.41 Å, half of V1–V3 at 3.44 Å, all at 3.79 Å, all of V2–V3 at 3.80 Å and none of V1–V3 at 3.81 Å) lies 28 meV per V higher. An order that turns over less often, as with two layers up and two down, or unevenly, as with one spin in four, lies closer to parallel spins, at +15.8 meV per V with the full k-points, but isn't counted as the best other state. At least one more order whose period is longer than the shortest in its direction lies closer too, and isn't counted either. The list leaves out further states, from +28 up.", "The electrons with a U may settle in several states, and this is the lowest that a search found in this cell."]}}